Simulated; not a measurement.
{"material": "amorphous In₆₄Sn₃₆ oxide", "nominal_atomic_percent": {"In": 23.88, "O": 62.69, "Sn": 13.43}, "how_its_cells_were_made": "The learned potential PET-MAD-S 1.6 cooled 6 melts of about 100 atoms (starting temperature 3600 to 4000 K) at 80 to 89 K/ps, with its pressure corrected to DFT's, to 45% of their starting temperature, and then to 300 K in a few ps. VASP, in r²SCAN+rVV10 without spin, then relaxed each glass's atoms and volume at 0 K. Springs kept the hot anions from pairing. So fast a quench leaves more disorder than a real glass has, and the composition may really crystallise or unmix.", "cell": "Number 5 of 6. One cell's values scatter about the glass's.", "atoms_in_the_cell": {"In": 24, "O": 62, "Sn": 13}, "structure": {"method": "A learned potential's quench, last relaxed in r²SCAN+rVV10 by our DFT code.", "cubic_cell_side_angstrom": 10.92, "positions_angstrom": {"In": [[5.31, 6.56, 1.79], [1.26, 1.25, 6.48], [5.13, 8.2, 9.26], [2.27, 1.48, 1.45], [2.26, 10.58, 9.29], [4.35, 2.52, 7.75], [1.57, 4.94, 6.81], [1.39, 2.89, 9.48], [2.22, 6.71, 3.83], [0.64, 3.83, 3.93], [1.09, 7.51, 9.54], [5.58, 3.36, 2.12], [9.16, 2.7, 7.57], [2.71, 8.72, 1.08], [7.11, 8.4, 6.48], [6.52, 0.14, 8.26], [10.18, 7.23, 5.16], [9.6, 3.28, 1.41], [2.52, 8.2, 6.8], [8.35, 8.37, 10.13], [6.52, 5.52, 7.88], [6.83, 2.77, 10.11], [10.33, 10.71, 0.07], [10.07, 0.89, 3.29]], "O": [[6.51, 9.77, 10.13], [3.05, 8.67, 8.84], [9.27, 8.3, 6.63], [5.59, 9.36, 7.53], [8.39, 2.26, 5.73], [2.23, 5.98, 10.45], [5.62, 1.36, 6.56], [5.94, 9.78, 2.04], [8.27, 10.85, 3.7], [2.8, 3.46, 0.13], [1.09, 9.26, 10.68], [3.13, 6.16, 5.79], [6.38, 2.41, 3.99], [7.93, 1.61, 8.84], [10.49, 1.12, 7.69], [5.42, 5.04, 3.39], [2.37, 4.79, 2.99], [3.94, 2.1, 2.63], [7.96, 10.54, 6.63], [6.37, 1.79, 0.98], [5.21, 4.83, 0.6], [0.84, 2.89, 2.04], [1.1, 8.28, 4.78], [4.25, 7.34, 3.43], [3.4, 9.36, 5.38], [9.63, 2.93, 3.64], [9.99, 6.89, 10.02], [2.57, 1.41, 8.14], [0.57, 5.67, 4.98], [5.19, 1.19, 9.53], [7.32, 7.22, 1.68], [3.93, 3.45, 5.7], [2.84, 4.06, 8.33], [5.84, 6.78, 6.28], [8.65, 5.67, 4.62], [9.55, 9.81, 9.17], [2.53, 0.98, 4.84], [8.42, 4.68, 8.0], [5.52, 3.84, 8.91], [7.2, 7.38, 8.76], [10.91, 10.89, 5.15], [7.75, 4.28, 2.45], [3.45, 10.8, 0.33], [4.66, 6.26, 8.73], [8.39, 4.05, 10.72], [1.08, 1.08, 10.49], [0.96, 3.18, 5.85], [9.34, 7.93, 3.33], [1.63, 7.1, 1.84], [5.39, 0.12, 4.38], [9.45, 1.23, 1.26], [3.18, 9.78, 2.81], [4.46, 7.85, 0.37], [10.88, 3.92, 8.23], [6.72, 8.64, 4.35], [10.41, 5.24, 2.13], [6.5, 4.3, 6.01], [0.14, 4.16, 10.78], [8.91, 9.37, 0.95], [1.08, 6.85, 7.59], [1.12, 9.88, 7.44], [0.9, 0.02, 2.5]], "Sn": [[9.68, 5.01, 9.52], [10.0, 10.13, 7.21], [1.74, 10.11, 4.2], [7.83, 3.81, 4.52], [3.9, 4.88, 9.94], [7.82, 9.15, 2.64], [4.34, 1.82, 4.59], [8.7, 6.11, 2.63], [5.46, 0.07, 0.43], [1.46, 5.04, 1.2], [4.89, 5.33, 5.26], [7.13, 0.78, 5.16], [4.81, 9.21, 3.88]]}}, "density": {"method": "The volume that VASP's r²SCAN+rVV10 gave after the learned potential's quench.", "known_error": "It was 4% from the measured density (root mean square) in 45 oxide glasses and dense films.", "g_per_cm3": 6.75}, "thermal_conductivity": {"method": "Calculated by the harmonic theory of Allen and Feldman, in r²SCAN+rVV10 without spin, by our plane-wave PAW DFT code. That relaxed the cell's atoms again at its volume, to 0.003 eV/Å, and found its force constants by perturbation theory, at 500 eV and Γ. They were interpolated to 4×4×4 wavevectors, with the long-ranged forces of the Born charges. A mode's diffusivity sums its couplings to the others by the heat flux, and we gave that sum's delta function a Gaussian's standard deviation of 1 meV, which is four spacings of the lower half of the modes. The modes have Bose–Einstein statistics, and the structure is frozen at every temperature. Anharmonicity, the long free paths of sound waves, any electrons' heat and a film's interfaces are left out.", "known_error": "It usually reads low, and it failed its check on films. For about 55 bulk oxide glasses at room temperature, it gave a median 0.8 of the measured value, and 0.65 to 1.1 for eight in ten. About a quarter of those were measured as diffusivities, which we multiplied by our own heat capacities. For 19 oxide and nitride films the median was 0.8 too, but that range was 0.5 to 1.6, and it predicted the changes between one laboratory's films no better than assuming none. In–Zn and In–Ga–Zn oxides read 0.45 to 0.75, and no oxide of Hf or Zr could be checked. Other temperatures are nearly unchecked, and the cold values can be much lower still, as Si₃N₄'s was at 100 K.", "at_300_k_w_per_m_k": 0.782, "along_x_y_and_z_at_300_k_w_per_m_k": [0.713, 0.849, 0.784], "by_temperature_w_per_m_k": {"100 K": 0.43, "150 K": 0.569, "200 K": 0.667, "250 K": 0.735, "300 K": 0.782, "400 K": 0.84, "500 K": 0.871, "600 K": 0.889}}, "dielectric_response": {"method": "Perturbation theory in r²SCAN+rVV10 by our DFT code, on a shifted 2×2×2 mesh, with the ions' part from the harmonic modes at Γ. One soft mode can dominate that part in a cell.", "known_error": "These weren't themselves checked against measurements. In 356 oxide cells both constants were a median 2% above those of a method in VASP, whose static constant erred by about 25% against measured oxides. That one was 1.6 to 1.8 times too high for five of nine films with much La or Zr, and only 0.4 to 0.6 of the four highest measured constants, those of Nb₂O₅, SrTa₂O₆, LaLuO₃ and a bismuth borate.", "electronic_dielectric_constant": 4.4, "static_dielectric_constant": 15.4, "mean_born_charges_e": {"In": 3.29, "O": -2.12, "Sn": 4.04}}, "run_times": ["r²SCAN+rVV10 relaxation, perturbation theory with a field and Allen–Feldman sums in our DFT code (99 atoms): 730 s on 16 vCPUs (AMD EPYC)."]}